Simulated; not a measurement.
{"formula": "InSe", "space_group": "P6_3/mmc", "property": "point defect", "of": {"defect": "Sb on Se's site"}, "method": {"name": "DD-RSH-CAM supercell at one k-point, with the atoms held where r²SCAN+rVV10 left them after a search in PBEsol, and corrected for its size", "program": "VASP 6.6.1, with our DFT code for the band gap and the permittivities, and pydefect 0.10.1 for the correction", "known_error": "Four deep acceptors' levels were 0.4 to 1.2 eV deeper than measured."}, "notes": ["Charges from +1 to −1 were calculated, in a supercell of 56 atoms whose images lie 10.6 Å apart. There, at one mean-value k-point, away from Γ, VASP relaxed seven defect structures with PBEsol, and then, with r²SCAN+rVV10, the best at each charge that the defect held. A relaxation stops, often at its first step in the second functional, once it is predicted to gain under 4 meV more in the first or 8 meV in the second, and that gain is counted. One that runs out of steps may have up to 50 meV left. The size correction (after Kumagai and Oba) uses a static permittivity of 7.4 to 10.5 by axis.", "Only the nearest neighbours are listed, so longer bonds may be left out."], "caution": "The crystal's structure or ground state is in some doubt; see the notes after the results.", "values": {"host_band_gap_eV": 1.54, "stable_charges": [0, -1], "transition_levels": [{"charges": "0/-1", "above_valence_band_eV": 0.52, "below_conduction_band_eV": 1.01}]}, "structure": {"cell": {"a": 4.017, "c": 16.931}, "sites": [["In", "4f", "1/3", "2/3", 0.1677], ["Se", "4f", "1/3", "2/3", 0.5928]], "relaxed_in": "r²SCAN+rVV10", "starting_structure": "a calculated one from the Materials Project"}, "ground_state": {"method": "r²SCAN+rVV10", "program": "our DFT code", "energy_above_hull_meV_per_atom": 0, "magnetic_order": "none"}, "notes_on_the_results": {"notes": ["VASP then ran DD-RSH-CAM on three of the defect's structures and on the perfect cell, with the atoms held. Those are the states that were stable in r²SCAN or might become so, and the hybrid hasn't tested any other charge. The valence-band top is the perfect cell's highest level, moved by r²SCAN's step from its k-point to the true top, and the gap of 1.5 eV is DD-RSH-CAM's by our DFT code. DD-RSH-CAM's share of exact exchange falls from 100% at short range to 14% at long range, which is the inverse of the crystal's electronic permittivity, and is half way between at 0.4 Å.", "As the Fermi level rises through the gap, the defect's charge goes from 0 to −1. (0/−1) lies 0.52 eV above the valence-band top and 1.01 eV below the conduction-band bottom. No positive state was found to be stable in the gap (though the crossing (+1/0) lies only 0.05 eV inside the valence band).", "Counting from the valence-band top, the study from r²SCAN+rVV10's energies, in HSE06's gap of 1.2 eV, has (0/−1) at 0.34 eV. That puts (0/−1) 0.86 eV below HSE06's conduction-band bottom.", "At a charge of −1, it has 3 In at 2.76 Å, where Se had 3 In at 2.64 Å, and lies 0.3 Å off the site. At a charge of 0, with one unpaired electron and 47% of the atoms' spin on one Sb, it has 3 In at 2.76 Å, where Se had 3 In at 2.64 Å.", "The remaining notes are on the crystal's structure and ground state.", "At its size, the gap in r²SCAN+rVV10 is typically 20 to 40% too narrow, by our tests, and can be under half the real one."]}, "run_times": {"this_property": ["Our DFT code, r²SCAN DFPT permittivity and Born charges with their ground state (8 atoms, 128 k-points, 128-point k-mesh for the density and further k-points of its own for the field's response): 72 s on 4 vCPUs (Intel Xeon 6975P-C).", "Our DFT code, RPA@r²SCAN dielectric matrix at one q-point with its ground state (8 atoms, 4 k-points, 987 empty bands, 150 eV screening cutoff): 14 s on 16 vCPUs (AMD EPYC).", "Our DFT code, DD-RSH-CAM single point (8 atoms, 98 k-points): 46 s on 16 vCPUs (AMD EPYC).", "Our DFT code, r²SCAN single point, 2 runs (8 atoms): 5 s (72 k-points) and 9 s (243 k-points) on 4 vCPUs (Intel Xeon 6975P-C).", "Our DFT code, r²SCAN single point with band energies, 3 runs (8 atoms): from 6 s (98 k-points, bands at 4 k-points) to 9 s (128 k-points, bands at 78 k-points) on 4 vCPUs, summing to 23 s.", "Our DFT code, HSE06 single point (8 atoms, 98 k-points): 26 s on 16 vCPUs (AMD EPYC).", "Our DFT code, r²SCAN DFPT Γ-point phonons, permittivity and Born charges with their ground state (8 atoms, 128 k-points, 128-point k-mesh for the density and further k-points of its own for the field's response): 24 s on 16 vCPUs (AMD EPYC).", "pydefect, finite-size charge corrections, 8 runs: 2 to 3 s each on 4 vCPUs (AMD EPYC), summing to 19 s.", "Its runs, timed or not, include those on the perfect crystal, and the semilocal search for the defect's structures."]}}